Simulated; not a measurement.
{"formula": "SrNb8O14", "space_group": "Pbam", "property": "lattice thermal conductivity", "of": {"temperature_K": 600}, "method": {"name": "the phonons' Boltzmann equation with three-phonon, four-phonon and isotope scattering, and wave-like tunnelling between branches, on forces from r²SCAN", "program": "The DFT code, phono3py 4.13 and FourPhonon 1.3, with our own scripts for the force constants", "known_error": "In our test of r²SCAN near 300 K on 44 crystals that are bonded in three dimensions, it lay typically 13% above single crystals' measured values and 50% above polycrystals', and one in ten was off by a factor of 2."}, "notes": ["The conductivity is a mean over directions, for the perfect lattice as it is at 0 K, whether or not that survives to this temperature.", "The force constants were fitted to the forces in 36 randomly displaced supercells, with Born charges found by perturbation theory with r²SCAN.", "The strongest bonds set the cubic forces' share, which says little of a loosely held atom.", "The carriers' medians are weighted by the heat that each mode carries, and that of the free path needn't be the product of the other two. These medians follow whichever modes still carry the heat, so more scattering can raise them.", "Branches are counted from the lowest at each wavevector.", "The phonons' mesh has 105 wavevectors, and a listed mode's share of the heat is that of all its equivalent wavevectors together. The modes nearest Γ also stand for the longer waves that the mesh misses, so their shares, and those of the lowest frequencies, depend on the mesh. The four-phonon rates are sampled at random, so the lifetime and share of a mode that is scattered mostly that way can be far off.", "Tunnelling between branches is in the conductivity, and is left out of the shares of the heat and of the medians.", "The grains' walls are taken to scatter every phonon. The values by axis within one grain have the bulk crystal's tunnelling.", "Wavevectors q are in the reciprocal axes of the conventional cell."], "caution": "The crystal's structure or ground state is in some doubt; see the notes after the results.", "structure": {"cell": {"a": 9.255, "b": 10.281, "c": 5.949}, "sites": [["Sr", "2a", 0, 0, 0], ["Nb", "4g", 0.1195, 0.335, 0], ["Nb", "4h", 0.117, 0.8371, 0.5], ["Nb", "8i", 0.1253, 0.5767, 0.2313], ["O", "2b", 0, 0, 0.5], ["O", "2d", 0, 0.5, 0.5], ["O", "4g", 0.2365, 0.1514, 0], ["O", "4h", 0.233, 0.6802, 0.5], ["O", "8i", 0.0057, 0.7537, 0.2466], ["O", "8i", 0.2393, 0.9136, 0.2468]], "relaxed_in": "r²SCAN", "starting_structure": "a measured one from the Crystallography Open Database"}, "values": {"conductivity_W_per_m_K": 2.0, "conductivity_by_axis_W_per_m_K": {"a": 1.6, "b": 1.7, "c": 2.7}, "isotopically_pure_conductivity_W_per_m_K": 2.0, "conductivity_in_100_nm_grains_W_per_m_K": 1.8, "conductivity_by_axis_within_one_100_nm_grain_W_per_m_K": {"a": 1.4, "b": 1.6, "c": 2.4}, "frequency_below_which_heat_is_carried_in_100_nm_grains_cm-1": {"50%": 89, "90%": 268}, "percent_of_heat_by_the_lowest_three_branches_in_100_nm_grains": 34, "lattice_thermal_diffusivity_mm2_per_s": 0.63, "isochoric_heat_capacity_MJ_per_m3_K": 3.14, "heat_carriers": {"median_free_path_nm": 7.1, "median_speed_km_per_s": 2.7, "median_lifetime_ps": 2.5, "percent_of_heat_capacity_that_carries_half_the_heat": 0.55}, "frequency_below_which_heat_is_carried_cm-1": {"50%": 75, "90%": 246}, "percent_of_heat_by_frequency_cm-1": {"0 to 50": 27, "50 to 100": 34, "100 to 150": 18, "150 to 200": 8, "200 to 250": 4, "250 to 300": 3, "300 to 350": 2, "over 350": 4}, "percent_of_heat_by_branch": {"1": 16, "2": 11, "3": 11, "4": 9, "5": 5, "6": 4, "7 to 138": 43}, "modes_that_carry_the_most_heat": [{"branch": 4, "at": "q = (0, 0, 1/7)", "equivalent_wavevectors": 2, "frequency_cm-1": 61, "speed_km_per_s": 6.8, "lifetime_ps": 8.9, "percent_of_heat": 7.5}, {"branch": 3, "at": "q = (1/5, 0, 0)", "equivalent_wavevectors": 2, "frequency_cm-1": 44, "speed_km_per_s": 5.9, "lifetime_ps": 13, "percent_of_heat": 7.0}, {"branch": 1, "at": "q = (1/5, 0, 1/7)", "equivalent_wavevectors": 4, "frequency_cm-1": 39, "speed_km_per_s": 3.5, "lifetime_ps": 10, "percent_of_heat": 4.0}, {"branch": 1, "at": "q = (0, 0, 1/7)", "equivalent_wavevectors": 2, "frequency_cm-1": 34, "speed_km_per_s": 4.2, "lifetime_ps": 12, "percent_of_heat": 3.8}, {"branch": 2, "at": "q = (1/5, 0, 1/7)", "equivalent_wavevectors": 4, "frequency_cm-1": 45, "speed_km_per_s": 3.8, "lifetime_ps": 8.2, "percent_of_heat": 3.7}, {"branch": 2, "at": "q = (0, 0, 1/7)", "equivalent_wavevectors": 2, "frequency_cm-1": 36, "speed_km_per_s": 4.3, "lifetime_ps": 6.5, "percent_of_heat": 2.2}, {"branch": 9, "at": "q = (0, 1/3, 1/7)", "equivalent_wavevectors": 4, "frequency_cm-1": 103, "speed_km_per_s": 5.3, "lifetime_ps": 1.9, "percent_of_heat": 2.2}, {"branch": 5, "at": "q = (0, 1/3, 0)", "equivalent_wavevectors": 2, "frequency_cm-1": 75, "speed_km_per_s": 4.0, "lifetime_ps": 4.8, "percent_of_heat": 2.1}], "heat_capacity_weighted_anharmonic_linewidth_percent_of_frequency": 3.9, "cubic_forces_at_classical_thermal_displacements_percent_of_harmonic": 19, "four_phonon_percent_of_heat_carrying_phonons_scattering": 18, "tunnelling_percent_of_conductivity": 37}, "ground_state": {"method": "r²SCAN", "program": "dft", "energy_above_hull_meV_per_atom": 0, "magnetic_order": "none"}, "notes_on_the_results": {"notes": ["The conductivity would be 22% higher without four-phonon scattering, and unchanged in the relaxation-time approximation.", "Our own correction for the longest sound waves, which phono3py's mesh samples poorly, gives 9% of the conductivity.", "Tunnelling isn't calculated again for the mean values without four-phonon scattering, with one isotope of each element and in grains, but is held at 0.73 W/(m K).", "By the fitted force constants, the lowest optical mode at Γ is 50 cm⁻¹, moving the atoms mostly along c, with 85% of its kinetic energy on Sr; and the lowest mode of the waves that double the cell, at q = (0, 1/2, 0), is 49 cm⁻¹, moving the atoms mostly along c, with 75% of its kinetic energy on Sr and 19% on Nb.", "A separate calculation of its harmonic spectrum, by frozen waves, found no imaginary mode at its own wavevectors.", "The remaining notes are on the crystal's structure and ground state.", "In r²SCAN, a gap as narrow as this crystal's is often half the real one, or less."]}, "run_times": {"this_property": ["Drawing of randomly displaced supercells: 3 s on 4 vCPUs (Intel Xeon).", "r²SCAN single point, 40 runs: from 76 s (138 atoms, 12 k-points) to 17 min (230 atoms, 32 k-points) on 16 vCPUs (AMD EPYC), summing to 2.9 h.", "r²SCAN DFPT permittivity and Born charges with their ground state (46 atoms, 72 k-points, further k-points of its own for the field's response): 4.8 min on 16 vCPUs (AMD EPYC).", "phono3py and FourPhonon, phonon Boltzmann transport with three-phonon scattering and randomly sampled four-phonon processes, after a fit of force constants to given forces (46 atoms, 105 three-phonon q-points): 10 min on 16 vCPUs (Intel Xeon).", "Together these used 50 vCPU-hours."]}}